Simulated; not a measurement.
{"formula": "CaPd2Zn2", "space_group": "I4/mmm", "property": "Bader charges", "method": {"name": "r²SCAN, with Bader's analysis of the density", "program": "our DFT code", "known_error": "In our tests on over 100 crystals, our DFT code's and VASP's mean charges of an element differed by 0.01 e in the median, and by about 0.3 e at most, in perchlorates, where our DFT code's match a calculation with all the electrons."}, "notes": ["Sites are numbered by element in the order of the structure's list, and are given only where an element's atoms differ by 0.05 e or more.", "A Bader charge is not an oxidation state: in a salt it's usually smaller, and in an alloy it also counts how the atoms share the space.", "Our own script averages the atoms' charges, and gives any maximum of the density on a bond between two like atoms of a non-metal or metalloid to those atoms.", "Electrons between the atoms, as in an electride, count as an atom's unless the density has a maximum there."], "structure": {"cell": {"a": 4.146, "c": 21.527}, "sites": [["Ca", "4e", 0, 0, 0.13], ["Pd", "4d", 0, 0.5, 0.25], ["Pd", "4e", 0, 0, 0.4322], ["Zn", "4c", 0, 0.5, 0], ["Zn", "4e", 0, 0, 0.3167]], "relaxed_in": "r²SCAN", "starting_structure": "a calculated one from the Alexandria database"}, "values": {"mean_charges_e": {"Ca": 1.45, "Pd": -0.83, "Zn": 0.11}, "charges_of_unlike_sites_e": {"Pd1": -0.66, "Pd2": -1.01, "Zn1": 0.18, "Zn2": 0.04}, "mean_basin_volumes_Å3": {"Ca": 14.1, "Pd": 22.9, "Zn": 16.3}}, "ground_state": {"method": "r²SCAN", "program": "our DFT code", "energy_above_hull_meV_per_atom": 34, "magnetic_order": "none"}, "run_times": {"this_property": ["Our DFT code, r²SCAN single point with Bader charges (10 atoms, 576 k-points): 29 s on 4 vCPUs (AMD EPYC)."]}}